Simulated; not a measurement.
{"formula": "Rh3In2Sn2", "space_group": "R-3m", "property": "Bader charges", "method": {"name": "r²SCAN, with Bader's analysis of the density", "program": "our DFT code", "known_error": "In our tests on over 100 crystals, our DFT code's and VASP's mean charges of an element differed by 0.01 e in the median, and by about 0.3 e at most, in perchlorates, where our DFT code's match a calculation with all the electrons."}, "notes": ["Sites are numbered by element in the order of the structure's list, and are given only where an element's atoms differ by 0.05 e or more.", "A Bader charge is not an oxidation state: in a salt it's usually smaller, and in an alloy it also counts how the atoms share the space.", "Our own script averages the atoms' charges, and gives any maximum of the density on a bond between two like atoms of a non-metal or metalloid to those atoms.", "Electrons between the atoms, as in an electride, count as an atom's unless the density has a maximum there.", "The values leave out spin–orbit coupling."], "values": {"mean_charges_e": {"Rh": -0.78, "In": 0.53, "Sn": 0.64}, "charges_of_unlike_sites_e": {"Rh1": -0.55, "Rh2": -0.89}, "mean_basin_volumes_Å3": {"Rh": 18.6, "In": 19.2, "Sn": 17.3}}, "structure": {"cell": {"a": 4.5, "c": 22.052}, "sites": [["Rh", "3a", 0, 0, 0], ["Rh", "6c", 0, 0, 0.2572], ["In", "6c", 0, 0, 0.1312], ["Sn", "6c", 0, 0, 0.3812]], "relaxed_in": "r²SCAN", "starting_structure": "a calculated one from the Alexandria database"}, "ground_state": {"method": "r²SCAN", "program": "our DFT code", "energy_above_hull_meV_per_atom": 13, "magnetic_order": "none"}, "run_times": {"this_property": ["Our DFT code, r²SCAN single point with Bader charges (7 atoms, 864 k-points): 20 s on 4 vCPUs (AMD EPYC)."]}}